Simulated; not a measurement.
{"material": "amorphous Y₃₉Hf₃₈La₂₃ oxynitride with 45% N", "family": "amorphous high-κ oxides", "design": {"base": "La", "second": "Hf", "second_percent": 38, "third": "Y", "third_percent": 39, "fourth": null, "fourth_percent": 0, "nitrogen": 45}, "nominal_atomic_percent": {"Hf": 15.97, "La": 9.67, "N": 26.09, "O": 31.89, "Y": 16.39}, "method": "The learned potential PET-MAD-S 1.6 cooled 6 melts of about 100 atoms (starting temperature 4400 to 4500 K) at 98 to 290 K/ps, with its pressure corrected to DFT's, to 45% of their starting temperature, and then to 300 K in a few ps. r²SCAN+rVV10 then relaxed each glass's atoms and volume at 0 K. Springs kept the hot anions from pairing. So fast a quench leaves more disorder than a real glass has, and the composition may really crystallise or unmix. VASP then calculated the cells in r²SCAN+rVV10 at one k-point, without spin. A cell counts as relaxed if no force is over 0.15 eV/Å. A learned potential proposes how the ions follow a strain or a field, and directions in which it slides are pinned. That can leave one cell's modulus a fifth too high. The moduli are Voigt's averages, an upper bound. Neighbours are counted within 1.32 times the cation's usual distance to its three nearest anions, and their means are over the cations. The mean bond length averages each kind of bond's median. The formation energy is from the elements' crystals and molecules, whose runs had their own cutoff and k-meshes, with no correction. The electrons' responses are plain r²SCAN's. The spectrum is of independent electrons on a finer mesh, with the empty bands raised by HSE06's shift. Tauc's line is fitted where α is 30,000 to 200,000 per cm, and no gap is given where it ends well below the cells' lowest transitions. The index is at 633 nm, from ε∞ in a finite field, with that spectrum's dispersion.", "check_against_measurements": {"summary": "Against measurements on dense films and bulk glasses of oxides and oxynitrides, this method's mean error, and its root-mean-square error in a change, were: density 1% low and 5% (45 cases); Young's modulus 18% low and 21% (29 cases); index 1% high and 3% (34 cases); dielectric constant κ 3% low and 37% (76 cases); Tauc gap 13% low and 23% (31 cases, and 1 with no value). Over amorphous materials of all sorts, they were 1% high and 2% for 50 bond lengths, and 1% high and 13% for 53 coordination numbers. No formation energy or thermal conductivity was compared.", "properties": {"density": {"bar": "met", "least_change_taken_as_resolved": "12%"}, "Young's modulus": {"bar": "missed, with an error in a change of 21% (23% among films), against a bar of 11% and 64% for predicting no change", "least_change_taken_as_resolved": "26%"}, "refractive index": {"bar": "missed, with an error in a change of 4.1% among films, against a bar of 3.5% and 19% for predicting no change", "least_change_taken_as_resolved": "7%"}, "dielectric constant κ": {"bar": "missed, with an error in a change of 37% (45% among films), against a bar of 15% and 90% for predicting no change", "least_change_taken_as_resolved": "57%"}, "Tauc gap": {"bar": "missed, with an error in a change of 23%, against a bar of 9% and 39% for predicting no change", "least_change_taken_as_resolved": "26%"}, "mean bond length": {"bar": "missed, with an error in a change of 2.7% among films, against a bar of 2% and 22% for predicting no change", "least_change_taken_as_resolved": "4%"}, "mean coordination number": {"bar": "missed, with an error in a change of 13% (15% among films), against a bar of 10% and 69% for predicting no change", "least_change_taken_as_resolved": "17%"}}}, "density_g_per_cm3": {"mean": 6.921, "standard_error": 0.033, "cells": 6}, "youngs_modulus_gpa": {"mean": 102.241, "standard_error": 3.836, "cells": 6}, "refractive_index": {"mean": 2.339, "standard_error": 0.008, "cells": 4}, "static_dielectric_constant": {"mean": 22.007, "standard_error": 0.746, "cells": 4}, "tauc_gap_ev": {"mean": 3.174, "standard_error": 0.087, "cells": 4}, "mean_coordination": {"mean": 5.542, "standard_error": 0.042, "cells": 6}, "mean_bond_length_angstrom": {"mean": 2.283, "standard_error": 0.006, "cells": 6}, "formation_energy_ev_per_atom": {"mean": -2.768, "standard_error": 0.009, "cells": 6}, "reuss_lower_bound_on_youngs_modulus_gpa": 87.409, "neighbours": {"Hf": {"N": {"number": 2.948, "median_distance_angstrom": 2.098}, "O": {"number": 2.25, "median_distance_angstrom": 2.119}}, "La": {"N": {"number": 2.448, "median_distance_angstrom": 2.538}, "O": {"number": 3.621, "median_distance_angstrom": 2.462}}, "N": {"Hf": {"number": 1.803, "median_distance_angstrom": 2.098}, "La": {"number": 0.904, "median_distance_angstrom": 2.538}, "Y": {"number": 1.497, "median_distance_angstrom": 2.353}}, "O": {"Hf": {"number": 1.125, "median_distance_angstrom": 2.119}, "La": {"number": 1.094, "median_distance_angstrom": 2.462}, "Y": {"number": 1.646, "median_distance_angstrom": 2.278}}, "Y": {"N": {"number": 2.374, "median_distance_angstrom": 2.353}, "O": {"number": 3.192, "median_distance_angstrom": 2.278}}}, "spectrum": {"note": "Near and below the gap it includes the defect states that so fast a quench leaves.", "photon_energy_ev": [2.2, 2.7, 3.2, 3.7, 4.2, 4.7, 5.2, 5.7, 6.2], "epsilon_2": [0.0, 0.001, 0.112, 0.567, 1.648, 3.102, 4.167, 4.805, 5.07]}, "notes_on_the_results": {"remarks": ["2 of the 6 melts showed Bragg peaks at first, and ended amorphous only when cooled again, faster.", "HSE06's highest filled and lowest empty levels at Γ, which may be a defect's, lie 3.17, 2.92, 3.02, 2.76 eV apart in the cells. It puts the six levels on each side of the gap 0.77 eV further apart, on average, than r²SCAN does.", "Tauc's line is fitted to the cells' mean r²SCAN spectrum of independent electrons, raised by that much, where α is 30,000 to 200,000 cm⁻¹. α first reaches 10,000 cm⁻¹ at 3.30 eV and 100,000 cm⁻¹ at 4.10 eV.", "The cells' own indices are 2.331, 2.344, 2.359, 2.324, and those cells' mean density is 6.946 g/cm³."]}, "run_times": ["melt and quench on the learned potential PET-MAD-S 1.6 (with VASP's single points, to correct its pressure), 6 runs (100 to 102 atoms): 7,806 to 11,979 s each on 4 vCPUs (AMD EPYC).", "r²SCAN+rVV10 relaxation in VASP, 6 runs (100 to 102 atoms): 567 to 3,722 s each on 16 vCPUs (AMD EPYC, Intel Xeon).", "r²SCAN response to a field in VASP, 4 runs (100 to 102 atoms): 2,388 to 12,914 s each on 16 vCPUs (AMD EPYC, Intel Xeon).", "r²SCAN+rVV10 force constants in VASP, 4 runs (100 to 102 atoms): 913 to 1,602 s each on 16 vCPUs (AMD EPYC, Intel Xeon).", "r²SCAN+rVV10 elastic constants in VASP, 6 runs (100 to 102 atoms): 1,638 to 4,686 s each on 16 vCPUs (AMD EPYC, Intel Xeon).", "HSE06 levels in VASP, 4 runs (100 to 102 atoms): 408 to 698 s each on 16 vCPUs (AMD EPYC, Intel Xeon).", "r²SCAN optical spectrum in VASP, 4 runs (100 to 102 atoms): 1,087 to 2,313 s each on 16 vCPUs (AMD EPYC, Intel Xeon)."]}